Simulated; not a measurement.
{"formula": "Ti3Co2Ir", "space_group": "P-3m1", "property": "relaxed structure and formation energy", "method": {"name": "r²SCAN", "program": "dft", "known_error": "On magnetic metals in our tests, it missed measured formation enthalpies by 0.08 eV per atom and volumes by 2% on average. Its competing phases and elements may have used any of our builds. Put on one zero, their energies agreed within 0.13 meV per atom in nine of ten, but about one magnetic run in fifty ended in another state."}, "notes": ["A learned potential took the relaxation's first steps, and DFT finished it. No distortion of lower symmetry was looked for, except any that an order of spins or orbitals brings, so the crystal may be unstable against one.", "The values with spin–orbit coupling rest on a further run, with no atom moved and the spins started along c. All the others leave it out.", "The hull is built from a list of measured and predicted phases of these elements, in the same method. Most of those were relaxed by a learned potential and then loosely by DFT, which in a few left the potential's cell as it was.", "In our tests the cohesive energies of 22 transition metals missed by 0.4 eV per atom on average, and a compound carries its elements' errors in proportion.", "The states at the Fermi level are averaged over about 0.1 eV.", "A label such as Ti1 counts that element's sites, in the structure's order.", "The formation energy is relative to ω-Ti (lower in r²SCAN than its usual form), ferromagnetic fcc Co (lower in r²SCAN than its usual form) and fcc Ir.", "Our list of phases has no other structure of this formula, so none was compared.", "r²SCAN puts the magnetic metals Cr, Fe and Co too low in energy beside many of their compounds, so one that has been made can seem unstable, most of all where that element is among its competing phases. In our tests, the formation energies of CoSb, Co₂P, Zr₂Co, HfCo₂, FeGe, FeSi and Cr₃Si lay about 0.1 to 0.2 eV per atom above measured ones, but those of Pt's alloys with Cr or Fe (CrPt₃, FePt, FePt₃ and Fe₃Pt) lay about as far below.", "r²SCAN can give a metal moments that are too large, or that the real one lacks, and can choose the wrong order."], "values": {"formation_energy_eV_per_atom": -0.632, "energy_above_hull_meV_per_atom": 0, "cohesive_energy_eV_per_atom": 5.74, "band_gap_eV": 0.0, "states_at_fermi_level_per_eV_per_atom": 0.59, "unenhanced_sommerfeld_coefficient_mJ_per_K2_per_mol_of_atoms": 1.4, "density_g_per_cm3": 9.0, "volume_Å3_per_atom": 13.96, "magnetic_order": "ferromagnetic", "kind_of_order_is_decided_in_this_method": true, "net_moment_μB_per_formula_unit": 2.66, "formation_energy_with_spin_orbit_eV_per_atom": -0.634, "band_gap_with_spin_orbit_eV": 0.0, "states_at_fermi_level_with_spin_orbit_per_eV_per_atom": 0.59, "dimensions_of_bonding": 3, "is_polar": false, "nearest_neighbours_Å": {"Ti–Co": 2.56, "Ti–Ir": 2.62}, "neighbours": {"Ti1": "5 Co (1 at 2.56, 3 at 2.61 and 1 at 2.70 Å), 3 Ir at 2.65 Å and 6 Ti (3 at 3.03 and 3 at 3.07 Å)", "Ti2": "7 Co (1 at 2.57, 3 at 2.61 and 3 at 2.64 Å), 1 Ir at 2.68 Å and 6 Ti (3 at 2.97 and 3 at 3.03 Å)", "Ti3": "4 Ir (3 at 2.62 and 1 at 2.65 Å), 4 Co at 2.63 Å and 6 Ti (3 at 3.05 and 3 at 3.07 Å)", "Co1": "8 Ti (2 at 2.56 and 6 at 2.61 Å) and 6 Co at 3.03 Å", "Co2": "8 Ti (6 at 2.63 and 2 at 2.70 Å) and 6 Ir at 3.04 Å", "Co3": "8 Ti at 2.57 to 2.64 Å, 3 Co at 3.03 Å and 3 Ir at 3.04 Å", "Ir": "8 Ti (3 at 2.62, 4 at 2.65 and 1 at 2.68 Å) and 6 Co at 3.04 Å"}, "lowest_mixture_of_other_formulas": [{"formula": "Ti2CoIr", "space_group": "Fm-3m", "share_of_atoms": 0.667, "formation_energy_eV_per_atom": -0.734, "structure_is_from": "the Materials Project"}, {"formula": "TiCo", "space_group": "Pm-3m", "share_of_atoms": 0.333, "formation_energy_eV_per_atom": -0.408, "structure_is_from": "the Materials Project"}], "energy_above_that_mixture_meV_per_atom": -7}, "structure": {"cell": {"a": 4.288, "c": 10.516}, "sites": [["Ti", "2c", 0, 0, 0.2437], ["Ti", "2d", "1/3", "2/3", 0.0781], ["Ti", "2d", "1/3", "2/3", 0.5845], ["Co", "1a", 0, 0, 0], ["Co", "1b", 0, 0, 0.5], ["Co", "2d", "1/3", "2/3", 0.8342], ["Ir", "2d", "1/3", "2/3", 0.3329]], "relaxed_in": "r²SCAN", "before_relaxation": {"source": "a calculated one from the Alexandria database", "space_group": "P-3m1", "cell": {"a": 4.29, "c": 10.524}, "sites": [["Ti", "2c", 0, 0, 0.242], ["Ti", "2d", "1/3", "2/3", 0.0771], ["Ti", "2d", "1/3", "2/3", 0.5846], ["Co", "1a", 0, 0, 0], ["Co", "1b", 0, 0, 0.5], ["Co", "2d", "1/3", "2/3", 0.8341], ["Ir", "2d", "1/3", "2/3", 0.3321]]}}, "run_times": {"relaxation_and_ground_state": ["The learned potential PET-OMat, first guess at the structure, which DFT may not use (12 atoms): 8 s on 4 vCPUs (AMD EPYC).", "r²SCAN single point, 8 runs (12 atoms): from 12 s (243 k-points, light settings) to 23 s (243 k-points, spin-polarised, light settings) on 4 vCPUs (Intel Xeon), summing to 2.8 min.", "r²SCAN single point, 10 runs (spin-polarised): from 13 s (12 atoms, 576 k-points) to 3.2 min (48 atoms, 140 k-points) on 16 vCPUs, summing to 9.0 min.", "r²SCAN relaxation, 3 runs (spin-polarised): from 9 s (12 atoms, 243 k-points, 4 steps) to 3.1 min (48 atoms, 56 k-points, 5 steps) on 16 vCPUs, summing to 3.5 min.", "r²SCAN single point with band energies (12 atoms, 576 k-points, bands at 139 k-points, spin-polarised): 35 s on 16 vCPUs (Intel Xeon).", "r²SCAN single point with density of states (12 atoms, 144 k-points, 1,152-point k-mesh for the density of states, spin-polarised): 22 s on 16 vCPUs (Intel Xeon).", "r²SCAN+SOC single point with density of states (12 atoms, 144 k-points, 1,152-point k-mesh for the density of states): 96 s on 16 vCPUs (Intel Xeon).", "Together these used 4.2 vCPU-hours."]}}